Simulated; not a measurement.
{"formula": "Hf2Be17", "space_group": "R-3m", "property": "relaxed structure and formation energy", "method": {"name": "r²SCAN", "program": "dft", "known_error": "On alloys and other crystals with few anions or none in our tests, it missed measured formation enthalpies by 0.05 eV per atom and volumes by 1.5% on average. Its competing phases and elements may have used one too. Put on one zero, their energies agreed within 0.13 meV per atom in nine of ten, but about one magnetic run in fifty ended in another state."}, "notes": ["A learned potential took the relaxation's first steps, and DFT finished it. No distortion of lower symmetry was looked for, except any that an order of spins or orbitals brings, so the crystal may be unstable against one.", "The values with spin–orbit coupling rest on a further run, with no atom moved. All the others leave it out.", "The hull is built from a list of measured and predicted phases of these elements, in the same method. Most of those were relaxed by a learned potential and then loosely by DFT, which in a few left the potential's cell as it was.", "In our tests the cohesive energies of 22 transition metals missed by 0.4 eV per atom on average, and a compound carries its elements' errors in proportion.", "The states at the Fermi level are averaged over about 0.1 eV.", "A label such as Be1 counts that element's sites, in the structure's order.", "The formation energy is relative to hcp Hf and hcp Be."], "values": {"formation_energy_eV_per_atom": -0.245, "energy_above_hull_meV_per_atom": 0, "cohesive_energy_eV_per_atom": 4.31, "band_gap_eV": 0.0, "states_at_fermi_level_per_eV_per_atom": 0.16, "unenhanced_sommerfeld_coefficient_mJ_per_K2_per_mol_of_atoms": 0.37, "density_g_per_cm3": 4.83, "volume_Å3_per_atom": 9.23, "magnetic_order": "none", "formation_energy_with_spin_orbit_eV_per_atom": -0.244, "band_gap_with_spin_orbit_eV": 0.0, "states_at_fermi_level_with_spin_orbit_per_eV_per_atom": 0.16, "dimensions_of_bonding": 3, "is_polar": false, "nearest_neighbours_Å": {"Be–Be": 2.11, "Hf–Be": 2.63}, "neighbours": {"Hf": "19 Be at 2.63 to 2.85 Å and 1 Hf at 3.53 Å", "Be1": "13 Be at 2.11 to 2.40 Å and 1 Hf at 2.63 Å", "Be2": "10 Be (4 at 2.13, 4 at 2.16 and 2 at 2.29 Å) and 2 Hf at 2.85 Å [icosahedron]", "Be3": "10 Be at 2.13 to 2.40 Å and 2 Hf at 2.67 Å [distorted icosahedron]", "Be4": "9 Be at 2.15 to 2.33 Å and 3 Hf (1 at 2.71, 1 at 2.80 and 1 at 2.84 Å) [distorted icosahedron]"}, "lowest_mixture_of_other_formulas": [{"formula": "HfBe13", "space_group": "Fm-3c", "share_of_atoms": 0.645, "formation_energy_eV_per_atom": -0.187, "structure_is_from": "the Materials Project"}, {"formula": "HfBe5", "space_group": "P6/mmm", "share_of_atoms": 0.355, "formation_energy_eV_per_atom": -0.251, "structure_is_from": "the Materials Project"}], "energy_above_that_mixture_meV_per_atom": -35}, "measured": ["Measured: density 4.78 g/cm³ (rhombohedral, X-ray density)."], "structure": {"cell": {"a": 7.466, "c": 10.897}, "sites": [["Hf", "6c", 0, 0, 0.3378], ["Be", "6c", 0, 0, 0.0969], ["Be", "9d", 0.5, 0, 0.5], ["Be", "18f", 0.2886, 0, 0], ["Be", "18h", 0.1656, 0.8344, 0.4906]], "relaxed_in": "r²SCAN", "before_relaxation": {"source": "a calculated one from the Materials Project", "space_group": "R-3m", "cell": {"a": 7.474, "c": 10.895}, "sites": [["Hf", "6c", 0, 0, 0.3381], ["Be", "6c", 0, 0, 0.0975], ["Be", "9d", 0.5, 0, 0.5], ["Be", "18f", 0.2882, 0, 0], ["Be", "18h", 0.1652, 0.8348, 0.4902]]}}, "notes_on_the_results": {"notes": ["Another structure of this formula, one from the Materials Project in space group P6_3/mmc, lies 1 meV per atom above the crystal, which counts as a tie, and has nearly the same volume.", "The relaxed crystal is itself among the listed phases, one from the Materials Project, and the Materials Project or the COD lists a sample in its space group.", "No moments survive from a start with parallel spins.", "Its electrons could fill whole bands, but these overlap the next by at least 1.12 eV."]}, "run_times": {"relaxation_and_ground_state": ["r²SCAN single point, 2 runs (19 atoms): 10 s (200 k-points, light settings) and 11 s (54 k-points, spin-polarised) on 4 vCPUs (AMD EPYC).", "r²SCAN single point, 2 runs (19 atoms): 6 s (200 k-points, spin-polarised, light settings) and 9 s (9×9×9 k-mesh) on 16 vCPUs (AMD EPYC).", "r²SCAN relaxation, 2 runs (19 atoms): 8 s (200 k-points, 5 steps) and 12 s (9×9×9 k-mesh, 4 steps) on 16 vCPUs (AMD EPYC).", "r²SCAN single point with band energies (19 atoms, 7×7×7 k-mesh, bands at 155 k-points): 12 s on 16 vCPUs (AMD EPYC).", "r²SCAN single point with density of states (19 atoms, 108 k-points, 864-point k-mesh for the density of states): 9 s on 16 vCPUs (AMD EPYC).", "r²SCAN+SOC single point with density of states (19 atoms, 108 k-points, 864-point k-mesh for the density of states): 12 s on 16 vCPUs (AMD EPYC).", "Together these used 20 vCPU-minutes."]}}